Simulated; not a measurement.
{"formula": "Hf4NiC2", "space_group": "Cmcm", "property": "relaxed structure and formation energy", "method": {"name": "r²SCAN", "program": "dft", "known_error": "On alloys and other crystals with few anions or none in our tests, it missed measured formation enthalpies by 0.05 eV per atom and volumes by 1.5% on average. Its competing phases and elements may have used any of our builds. Put on one zero, their energies agreed within 0.13 meV per atom in nine of ten, but about one magnetic run in fifty ended in another state."}, "notes": ["A learned potential took the relaxation's first steps, and DFT finished it. No distortion of lower symmetry was looked for, except any that an order of spins or orbitals brings, so the crystal may be unstable against one.", "The values with spin–orbit coupling rest on a further run, with no atom moved. All the others leave it out.", "The hull is built from a list of measured and predicted phases of these elements, in the same method. Most of those were relaxed by a learned potential and then loosely by DFT, which in a few left the potential's cell as it was.", "In our tests the cohesive energies of 22 transition metals missed by 0.4 eV per atom on average, and a compound carries its elements' errors in proportion.", "The states at the Fermi level are averaged over about 0.1 eV.", "A label such as Hf1 counts that element's sites, in the structure's order.", "Our list of phases has no other structure of this formula, so none was compared."], "structure": {"cell": {"a": 3.3, "b": 10.964, "c": 11.675}, "sites": [["Hf", "4a", 0, 0, 0], ["Hf", "4c", 0, 0.4383, 0.25], ["Hf", "8f", 0, 0.2681, 0.6112], ["Ni", "4c", 0, 0.1122, 0.25], ["C", "8f", 0, 0.3643, 0.0595]], "relaxed_in": "r²SCAN", "before_relaxation": {"source": "a calculated one from the Alexandria database", "space_group": "Cmcm", "cell": {"a": 3.311, "b": 10.981, "c": 11.724}, "sites": [["Hf", "4a", 0, 0, 0], ["Hf", "4c", 0, 0.4374, 0.25], ["Hf", "8f", 0, 0.2683, 0.6105], ["Ni", "4c", 0, 0.1121, 0.25], ["C", "8f", 0, 0.3644, 0.0604]]}}, "values": {"formation_energy_eV_per_atom": -0.774, "energy_above_hull_meV_per_atom": 33, "cohesive_energy_eV_per_atom": 7.25, "band_gap_eV": 0.0, "states_at_fermi_level_per_eV_per_atom": 0.4, "unenhanced_sommerfeld_coefficient_mJ_per_K2_per_mol_of_atoms": 0.95, "density_g_per_cm3": 12.53, "volume_Å3_per_atom": 15.08, "magnetic_order": "none", "formation_energy_with_spin_orbit_eV_per_atom": -0.779, "band_gap_with_spin_orbit_eV": 0.0, "states_at_fermi_level_with_spin_orbit_per_eV_per_atom": 0.4, "dimensions_of_bonding": 3, "is_polar": false, "nearest_neighbours_Å": {"Hf–C": 2.26, "Hf–Ni": 2.52}, "neighbours": {"Hf1": "4 C at 2.33 Å, 2 Ni at 3.17 Å and 12 Hf (2 at 3.21, 6 at 3.30 and 4 at 3.42 Å)", "Hf2": "2 C at 2.37 Å, 2 Ni at 2.52 Å and 10 Hf (4 at 3.24, 2 at 3.30 and 4 at 3.42 Å)", "Hf3": "3 C (1 at 2.26 and 2 at 2.28 Å), 2 Ni at 2.66 Å and 10 Hf at 3.10 to 3.30 Å", "Ni": "8 Hf (2 at 2.52, 4 at 2.66 and 2 at 3.17 Å)", "C": "6 Hf at 2.26 to 2.37 Å [CHf₆ octahedron, angles 86 to 94°]"}, "shortest_distances_of_other_pairs_Å": {"Ni–Ni": 3.3}, "lowest_mixture_of_other_formulas": [{"formula": "Hf3C2", "space_group": "Fddd", "share_of_atoms": 0.714, "formation_energy_eV_per_atom": -0.929, "structure_is_from": "Alexandria"}, {"formula": "HfNi", "space_group": "Cmcm", "share_of_atoms": 0.286, "formation_energy_eV_per_atom": -0.5, "structure_is_from": "the Materials Project"}], "energy_above_that_mixture_meV_per_atom": 33}, "notes_on_the_results": {"notes": ["Through its 4 C, Hf1 shares edges with 4 Hf, and corners with 12 Hf (Hf–C–Hf 92 to 178°). Through its 2 C, Hf2 shares corners with 10 Hf (Hf–C–Hf 88 to 172°). Through its 3 C, Hf3 shares edges with 3 Hf, and corners with 9 Hf (Hf–C–Hf 88 to 178°). That count leaves out Ni.", "The formation energy is relative to hcp Hf, ferromagnetic fcc Ni and graphite.", "No lower state came from starting with parallel or opposed spins."]}, "run_times": {"relaxation_and_ground_state": ["The learned potential PET-OMat, first guess at the structure, which DFT may not use (14 atoms): 11 s on 4 vCPUs (Intel Xeon).", "r²SCAN single point, 3 runs (14 atoms): from 27 s (192 k-points, light settings) to 34 s (48 k-points, spin-polarised) on 4 vCPUs (Intel Xeon), summing to 90 s.", "r²SCAN single point, 9 runs: from 13 s (14 atoms, 225 k-points, spin-polarised, light settings) to 52 s (28 atoms, 96 k-points, spin-polarised, light settings) on 16 vCPUs (Intel Xeon), summing to 5.1 min.", "r²SCAN relaxation (14 atoms, 192 k-points, 5 steps): 36 s on 16 vCPUs (Intel Xeon).", "r²SCAN single point with band energies (14 atoms, 240 k-points, bands at 206 k-points): 40 s on 16 vCPUs (Intel Xeon).", "r²SCAN single point with density of states (14 atoms, 96 k-points, 768-point k-mesh for the density of states): 19 s on 16 vCPUs (Intel Xeon).", "r²SCAN+SOC single point with density of states (14 atoms, 96 k-points, 768-point k-mesh for the density of states): 81 s on 16 vCPUs (Intel Xeon).", "Together these used 2.2 vCPU-hours."]}}